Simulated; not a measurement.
{"formula": "GaAl4P5", "space_group": "Imm2", "property": "point defect", "of": {"defect": "interstitial H"}, "method": {"name": "DD-RSH-CAM supercell at one k-point, with the atoms held where r²SCAN left them after a search in PBEsol, and corrected for its size", "program": "VASP 6.6.1, with our DFT code for the band gap and the permittivities, and pydefect 0.10.1 for the correction", "known_error": "Hydrogen's levels were 0.13 eV from measured ones on average in eight semiconductors."}, "notes": ["Charges from +1 to −1 were calculated, in a supercell of 50 atoms whose images lie 9.5 Å apart. There, at one mean-value k-point, away from Γ, VASP relaxed eleven defect structures with PBEsol, and then, with r²SCAN, the best at each charge that the defect held. A relaxation stops, often at its first step in the second functional, once it is predicted to gain under 4 meV more in the first or 8 meV in the second, and that gain is counted. One that runs out of steps may have up to 50 meV left. The size correction (after Kumagai and Oba) uses a static permittivity of 9.9.", "Only its likeliest places were calculated, so a lower one may have been missed. Only the nearest neighbours are listed, so longer bonds may be left out.", "The remaining notes are on the crystal's structure and ground state.", "The gap in r²SCAN is typically 20 to 30% too narrow, by our tests."], "structure": {"cell": {"a": 3.873, "b": 19.354, "c": 5.471}, "sites": [["Ga", "2a", 0, 0, 0], ["Al", "4d", 0, 0.1998, 0.0002], ["Al", "4d", 0, 0.4002, 0], ["P", "2b", 0, 0.5, 0.7497], ["P", "4d", 0, 0.0999, 0.7497], ["P", "4d", 0, 0.3, 0.7502]], "relaxed_in": "r²SCAN", "starting_structure": "a guess, made by putting other elements into another crystal's structure, and relaxing or resizing it with learned potentials"}, "values": {"host_band_gap_eV": 2.45, "stable_charges": [1, -1], "transition_levels": [{"charges": "+1/-1", "above_valence_band_eV": 1.44, "below_conduction_band_eV": 1.01}]}, "ground_state": {"method": "r²SCAN", "program": "our DFT code", "energy_above_hull_meV_per_atom": 2, "magnetic_order": "none"}, "notes_on_the_results": {"notes": ["VASP then ran DD-RSH-CAM on three of the defect's structures and on the perfect cell, with the atoms held. Those are the states that were stable in r²SCAN or might become so, and the hybrid hasn't tested any other charge. The valence-band top is the perfect cell's highest level, moved by r²SCAN's step from its k-point to the true top, and the gap of 2.4 eV is DD-RSH-CAM's by our DFT code. DD-RSH-CAM's share of exact exchange falls from 100% at short range to 13% at long range, which is the inverse of the crystal's electronic permittivity, and is half way between at 0.4 Å.", "As the Fermi level rises through the gap, the defect's charge goes from +1 to −1. (+1/−1) lies 1.44 eV above the valence-band top and 1.01 eV below the conduction-band bottom. It takes more than one electron at once (negative U), and there the charge 0 lies 0.64 eV higher.", "Counting from the valence-band top, the study from r²SCAN's energies, in HSE06's gap of 2.3 eV, has (+1/−1) at 1.32 eV. That puts (+1/−1) 0.95 eV below HSE06's conduction-band bottom.", "At a charge of +1, it has 1 P at 1.41 Å. At a charge of −1, it has 4 Al at 2.09 to 2.21 Å."]}, "run_times": {"this_property": ["Our DFT code, r²SCAN DFPT permittivity and Born charges with their ground state (10 atoms, 80 k-points, further k-points of its own for the field's response): 26 s on 16 vCPUs (AMD EPYC).", "Our DFT code, RPA@r²SCAN dielectric matrix at one q-point with its ground state (10 atoms, 9 k-points, 855 empty bands, 150 eV screening cutoff): 35 s on 16 vCPUs (AMD EPYC).", "Our DFT code, DD-RSH-CAM single point (10 atoms, 64 k-points): 46 s on 16 vCPUs (AMD EPYC).", "Our DFT code, DD-RSH-CAM's screened stand-in single point with band energies (10 atoms, 64 k-points, bands at 2 k-points): 63 s on 16 vCPUs (AMD EPYC).", "Our DFT code, r²SCAN single point (10 atoms, 48 k-points): 7 s on 4 vCPUs (AMD EPYC).", "Our DFT code, HSE06 single point with band energies (10 atoms, 64 k-points, bands at 2 k-points): 63 s on 16 vCPUs (AMD EPYC).", "Our DFT code, r²SCAN single point with band energies (10 atoms, 144 k-points, bands at 4 k-points): 11 s on 4 vCPUs (AMD EPYC).", "Our DFT code, r²SCAN DFPT Γ-point phonons, permittivity and Born charges with their ground state (10 atoms, 80 k-points, further k-points of its own for the field's response): 35 s on 16 vCPUs (AMD EPYC).", "pydefect, finite-size charge corrections, 13 runs: 2 to 3 s each on 4 vCPUs, summing to 27 s.", "Its runs, timed or not, include those on the perfect crystal, and the semilocal search for the defect's structures."]}}